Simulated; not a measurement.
{"formula": "La2Au4InAl3", "space_group": "P-4m2", "property": "plasma frequency and Fermi velocity", "method": {"name": "r²SCAN", "program": "The DFT code and BoltzTraP2 26.3.1", "known_error": "In our tests on 28 metals, its plasma frequencies missed the measured ones by 13% in the median and were mostly too high, most of all in the magnets Fe and FeSn, at 1.7 and 2.6 times the measured."}, "notes": ["BoltzTraP2 interpolated the bands from 1507 irreducible k-points. The sums over the Fermi surface are at 300 K, without spin–orbit coupling. The plasma frequency is Drude's, unscreened. All electrons are taken to have one mean free path λ, which isn't calculated. Correlations that make electrons heavier are left out."], "values": {"plasma_frequency_eV": 4.85, "rms_fermi_velocity_1e5_m_per_s": 5.94, "resistivity_times_mean_free_path_1e-16_ohm_m2": 13.3, "lowest_plasma_frequency_eV": 3.59, "highest_plasma_frequency_eV": 5.36, "resistivity_times_mean_free_path_along_best_axis_1e-16_ohm_m2": 11.1, "resistivity_times_mean_free_path_along_worst_axis_1e-16_ohm_m2": 22.0}, "structure": {"cell": {"a": 4.501, "c": 10.677}, "sites": [["La", "2g", 0, 0.5, 0.244], ["Au", "1a", 0, 0, 0], ["Au", "1b", 0.5, 0.5, 0], ["Au", "2g", 0, 0.5, 0.6437], ["In", "1c", 0.5, 0.5, 0.5], ["Al", "1d", 0, 0, 0.5], ["Al", "2g", 0, 0.5, 0.8786]], "relaxed_in": "r²SCAN", "starting_structure": "a calculated one from the Alexandria database"}, "ground_state": {"method": "r²SCAN", "program": "dft", "energy_above_hull_meV_per_atom": 20, "magnetic_order": "none"}, "notes_on_the_results": {"notes": ["The plasma frequency is 5.36 eV in the ab plane and 3.59 along c, with a root mean square of 4.85. On their own k-mesh, these sums have 0.55 states per eV and atom at the Fermi level.", "The resistivity times λ is 11.1 × 10⁻¹⁶ Ω m² in the ab plane and 22.0 along c, with a harmonic mean of 13.3."]}, "run_times": {"this_property": ["r²SCAN single point with band energies (10 atoms, 196 k-points, bands at 42 k-points): 33 s on 4 vCPUs (AMD EPYC).", "r²SCAN single point with band energies, 9 runs (10 atoms, 196 k-points): from 15 s (bands at 105 k-points) to 39 s (bands at 753 k-points) on 16 vCPUs, summing to 4.4 min.", "BoltzTraP2, band interpolation and Boltzmann transport, 5 runs (10 atoms): from 5 s (6 bands, 42 irreducible k-points) to 19 s (7 bands, 1,507 irreducible k-points) on 4 vCPUs (AMD EPYC), summing to 44 s.", "Together these used 76 vCPU-minutes."]}}